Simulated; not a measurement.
{"formula": "InGeWO6", "space_group": "P4_2nm", "property": "altermagnetism and spin splitting", "method": {"name": "r²SCAN+U (U = 3 eV on W)", "program": "dft", "known_error": "Its classing of a given order agreed with a second analysis for all 137 antiferromagnets in our tests, and r²SCAN overstated the largest splitting by 40% in the one metal that we set against photoemission (Yang et al., arXiv:2405.12575)."}, "notes": ["The remaining notes are on the crystal's structure and ground state.", "The gap in r²SCAN+U may be too narrow, but a U on Mo or W can also open a gap in a crystal that is really a metal.", "The magnetic orders were compared without spin–orbit coupling, which is strong on W, and can change which is lowest.", "r²SCAN+U can choose the wrong magnetic order, or give one to a crystal that really has none.", "A U can give moments to a compound with one d electron that really has none, as it does the metal SrVO₃, and VO₂, whose ions really pair."], "structure": {"cell": {"a": 4.609, "c": 9.372}, "sites": [["In", "2a", 0, 0, 0], ["Ge", "2a", 0, 0, 0.3343], ["W", "2a", 0, 0, 0.6657], ["O", "4c", 0.1799, 0.1799, 0.4962], ["O", "4c", 0.2047, 0.2047, 0.1841], ["O", "4c", 0.2117, 0.2117, 0.825]], "relaxed_in": "r²SCAN+U (U = 3 eV on W)", "starting_structure": "a calculated one from the Alexandria database"}, "values": {"is_altermagnet": true, "largest_spin_moment_within_a_sphere_μB": 0.45, "wave_type": "d", "mean_splitting_in_the_top_1_eV_of_filled_states_eV": 0.066, "mean_splitting_in_the_bottom_1_eV_of_empty_states_eV": 0.1, "largest_splitting_in_those_filled_states_eV": 0.272, "is_clearly_below_other_sorts_of_order": true, "best_other_order_less_best_altermagnet_meV_per_magnetic_atom": 3.5}, "ground_state": {"method": "r²SCAN+U", "program": "dft", "energy_above_hull_meV_per_atom": 35, "magnetic_order": "antiferromagnetic"}, "notes_on_the_results": {"notes": ["In the calculated order, spins are parallel out to 4.61 Å, and opposed in all of the W–W pairs at 5.71 Å and in none at 6.52 Å. The real crystal's pattern can be another.", "It is an altermagnet, of d-wave type. No translation or inversion takes one spin's atoms to the other's, but a fourfold screw rotation does. So the two spins' bands are split, with a sign that changes across two surfaces through Γ. Of the orders that were searched, the best that isn't an altermagnet lies 3.5 meV per W higher. That compares the best order of each sort on the structure and k-points of the search's rougher runs, and so leaves out what each gains by relaxing. An order that alternates from cell to cell is no altermagnet. For each of the 5 distinct ways to double the cell, the one that is most like this order was also run, with no atom moved from this order's own relaxed structure. The lowest of those, which alternates across the (100) planes, lies 3.7 meV per W higher. The energy that is given for the best other order counts the lowest of the doubled cells too.", "The splittings leave out spin–orbit coupling, and are between each band and the same band of the other spin at its k-point. A mean splitting is over a mesh of 1,009 k-points that is skewed to keep off the planes where symmetry allows no splitting. The largest splitting found in the top 1 eV of the filled states is 0.27 eV, between −0.27 and 0.00 eV from the valence top, at a point near k = (0.25, 0.25, 0). Bands are paired in order of energy, which understates a splitting where they cross. Here k is in the reciprocal axes of the conventional cell. Spin–orbit coupling can quench or turn the moments of W, so the real order is unsure."]}, "run_times": {"this_property": ["r²SCAN+U single point with band energies (18 atoms, 192 k-points, bands at 504 k-points, spin-polarised): 93 s on 16 vCPUs (AMD EPYC).", "r²SCAN+U single point (18 atoms, 128 k-points, spin-polarised): 50 s on 4 vCPUs (AMD EPYC).", "r²SCAN+U single point, 5 runs (36 atoms, 64 k-points, spin-polarised): 24 to 53 s each on 16 vCPUs (AMD EPYC), summing to 2.7 min.", "Together these used 72 vCPU-minutes."]}}